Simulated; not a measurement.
{"step": "SiH2I2* → SiHI2* + H*", "face": "C49-TiSi₂(021)", "about": "Part of a network of reactions for the thermal atomic layer deposition of TiSi2 on itself. The slab was cut from the crystal at rev-vdW-DF2's lattice (a = 3.537, b = 13.585, c = 3.572 Å), and is 8.6 Å thick, with its lowest 56% of atoms held and Si outermost. In rev-vdW-DF2 it had the lowest surface energy, by only 0.1%, of 34 endings of 9 low-index faces that aren't polar, each in its smallest cell, at chemical potentials midway between those of the film's equilibria with its two neighbouring solids. In rev-vdW-DF2's tests of this slab with Cl, CO and an adatom, a finer k-mesh than the energies' moved an energy of adsorption by up to 0.010 eV (0.7%), a wider cell (where the site was the same) by 0.01 eV (0.8%), and more held layers by 0.04 eV (3.3%), where the percentages are of those energies' mean size. By rev-vdW-DF2's static energies this ending would take up more Si even at the film's Si-poor limit, so a lone fragment here binds to a face that would probably be partly covered. The solid TiSi2 of a cycle's reactions is the usual form, against which this one's static energy is -0.015 eV an atom in rev-vdW-DF2. The film is taken to be this form of the crystal, though it may grow in another, or be amorphous.", "method": "Plane-wave PAW DFT in our DFT code. rev-vdW-DF2 made the structures and vibrations, from starts that learned potentials proposed, and r²SCAN+rVV10, optB88-vdW and RPBE are single points on those structures. optB88-vdW is close kin to rev-vdW-DF2, so their agreement shows little, and RPBE has no dispersion, so it binds large fragments too weakly. A star marks what is adsorbed. Each fragment is alone in its cell on a clean face, where a film that grows is crowded and rough. Energies are electronic, with no zero-point energy unless they say so. The slab is Ti30Si60, with its lowest 50 atoms held, in a cell of 1.36 nm² by 25 Å, with a dipole correction. Its k-mesh is 2×2 shifted for structures and 3×3 for energies, which are extrapolated from a Gaussian smearing of 0.2 eV. Each energy had a search for lower electronic states. rev-vdW-DF2's also tested for a magnet, and the other methods have spin only where it found one. Wavenumbers are with the slab held still, so by the reduced mass the stretch of a bond to one of its atoms is too low, by up to about half where that atom is much the lighter. Reactants and products are each at their lowest found, and apart, from runs that aren't among those timed here. For a metal complex that any cycle doses, a whole silane, H2, O2, O3 and N2O, that is only among the forms in which it lands from the gas. Free molecules and solids were relaxed in rev-vdW-DF2 too, in cells and meshes of their own, and each method has one cutoff for them and the slab. Atoms count as bonded within 1.22 times the sum of their covalent radii plus 0.1 Å, and hollows of different stacking aren't told apart.", "search": "The learned potential PET-MAD began 36 scans and 80 guesses with the bonds half made, and refined the lowest, which it also tried at 24 other places. Another learned potential climbed from 32 copies of the lowest tops. DFT tried 3 of the lowest paths, and a lower one may exist. Moves between sites and conformers are taken to be faster than the step. One calculator jumped between all these structures, which is the likely cause of any warning on its trajectory's energy.", "known_errors": ["Against 15 barriers of small molecules on Ru, Rh, Ir and NiAl, derived from measurements (three are those of functionals that match molecular beams, one of them RPBE), the mean absolute error was 0.41 eV (46% of the mean size) in rev-vdW-DF2, 0.50 (55%) in r²SCAN+rVV10, 0.35 (39%) in optB88-vdW and 0.16 (18%) in RPBE. On average rev-vdW-DF2 put the 7 from the gas 0.56 eV (77%) too low, the 5 splittings on the surface 0.29 eV (31%) too low and the 3 recombinations 0.28 eV (22%) too high. In rev-vdW-DF2, 29 differences between them of over 0.2 eV (0.87 on average) were 58% off, and 86% had the right sign. So rev-vdW-DF2 missed our pass mark (0.2 eV and 25%, with differences under 50% off and 85% right in sign). RPBE met it. Trends between faces are barely tested. No measured case had a halogen, a precursor or a large ligand, or was on Mo or a silicide.", "A random 162 steps were searched again on PET-MAD alone, about three times as hard and from another seed. In rev-vdW-DF2 its top was over 0.1 eV lower (about 14% of a typical barrier) in 24, and that much higher in 11. Only 10 of the lower ones were converged saddles that lead to the products, and those were at most 0.5 eV lower.", "As a test of the program alone, VASP made r²SCAN+rVV10 single points on the same structures for 1099 steps of smaller fragments without spin. Its barriers differed from our DFT code's by a mean 0.004 eV (0.6% of their mean size), and by at most 0.03."], "outcome": "The top is a saddle that was converged on DFT's forces, with a negative curvature along its mode. DFT relaxations from its two sides gave the structures before and after it. Those could stop at 0.05 eV/Å, so either may be a shelf and no true minimum. The saddle's mode hardly changes the reacting Si–H distance, so it's mainly another motion, such as a turn, a slide or an approach to the slab.", "top_above_the_reactants_eV": {"rev-vdW-DF2": 0.16, "r²SCAN+rVV10": 0.19, "optB88-vdW": 0.25, "RPBE": 0.4, "range": "0.24 eV, 96% of their mean size (0.09 eV without RPBE)"}, "top_above_the_free_molecule_eV": {"rev-vdW-DF2": -0.34, "r²SCAN+rVV10": -0.29, "optB88-vdW": -0.34, "RPBE": 0.62, "range": "0.96 eV, 242% of their mean size (0.05 eV without RPBE)", "signs": "differ, but only by RPBE's"}, "reaction_energy_eV": {"rev-vdW-DF2": -1.32, "r²SCAN+rVV10": -1.37, "optB88-vdW": -1.08, "RPBE": -0.43, "range": "0.94 eV, 90% of their mean size (0.29 eV without RPBE)", "signs": "agree"}, "rates": {"about": "By transition-state theory, at kT/h over the highest in free energy of the top and the two sides, with no tunnelling, diffusion or count of equivalent paths. Where two fragments meet, a constant is per site, and is to be multiplied by both coverages. The adsorbate's atoms vibrate harmonically on a rigid slab, with imaginary modes and those under 50 cm⁻¹ raised to that, which understates the entropy of what is loosely bound.", "°C": [200, 300, 400], "forward": {"rev-vdW-DF2_zero_point_change_to_the_top_eV": -0.05, "rev-vdW-DF2_prefactor_over_the_top_at_300_°C_per_s": "1.2e+12", "log10_rate_constant_per_s": {"rev-vdW-DF2": [10.9, 11.2, 11.3], "r²SCAN+rVV10": [10.5, 10.8, 11.0], "optB88-vdW": [9.9, 10.3, 10.6], "RPBE": [8.4, 9.0, 9.5], "range": [2.5, 2.2, 1.8], "range_without_RPBE": [1.0, 0.9, 0.7]}}, "backward": {"rev-vdW-DF2_zero_point_change_to_the_top_eV": 0.01, "rev-vdW-DF2_prefactor_over_the_top_at_300_°C_per_s": "7.3e+12", "log10_rate_constant_per_s": {"rev-vdW-DF2": [-3.0, -0.2, 1.7], "r²SCAN+rVV10": [-3.8, -0.9, 1.1], "optB88-vdW": [-1.4, 1.1, 2.8], "RPBE": [4.0, 5.5, 6.6], "range": [7.8, 6.4, 5.5], "range_without_RPBE": [2.4, 2.0, 1.7]}}, "from_the_gas": {"about": "Of an ideal gas that is trapped at every collision, and then either leaves or takes this step, on 15 sites a nm².", "collisions_per_site_and_s_at_10_Pa": [4800.0, 4400.0, 4000.0], "log10_chance_per_collision": {"rev-vdW-DF2": [-1.2, -1.7, -2.0], "r²SCAN+rVV10": [-1.7, -2.1, -2.3], "optB88-vdW": [-1.2, -1.7, -2.0], "RPBE": [-11.4, -10.1, -9.2], "range": [10.2, 8.4, 7.2], "range_without_RPBE": [0.5, 0.4, 0.3]}}}, "in_rev-vdW-DF2": {"apart": {"SiH2I2*": "no bond to the slab", "H*": "H to 1 Si", "SiHI2*": "I to 1 Si and 2 Ti; Si to 1 Si and 1 Ti; I to 1 Si and 1 Ti"}, "along_the_path": {"before": {"eV_against_the_top_on_the_structures_mesh": -0.05, "parting_Si2–H4_Å": 1.52, "bonded": "no bond to the slab"}, "top": {"eV_against_the_top_on_the_structures_mesh": 0.0, "parting_Si2–H4_Å": 1.57, "bonded": "Si to 1 Ti; H to 1 Ti"}, "after": {"eV_against_the_top_on_the_structures_mesh": -1.53, "parting_Si2–H4_Å": 3.24, "bonded": "I to 1 Si and 1 Ti; Si to 2 Si and 1 Ti; H to 1 Si and 1 Ti; I to 1 Si"}}, "at_the_top": {"bonds_to_the_slab_Å": {"Si2–Ti(s)": [3.15], "H4–Ti(s)": [1.92]}, "own_bonds_Å": {"I1–Si2": 2.48, "Si2–H3": 1.49, "Si2–H4": 1.57, "Si2–I5": 2.5}, "bader_charge_e": -0.16, "bader_charges_e": {"I1": -0.46, "Si2": 2.01, "H3": -0.61, "H4": -0.65, "I5": -0.45}, "work_function_eV": {"clean": 4.95, "with_it": 4.99}, "d_band_centre_of_the_bonded_atoms_when_clean_eV": 1.01, "largest_move_of_a_slab_atom_Å": 0.18, "wavenumbers_cm-1": "64i 12 23 24 55 69 163 238 302 376 576 600 944 1687 2155", "structure_Å": "I1 0.00 0.00 3.05; Si2 -2.01 -0.95 1.94; H3 -3.11 0.03 2.09; H4 -1.32 -1.69 0.74; I5 -2.63 -3.00 3.24; Ti(s) -1.75 -1.60 -1.13"}}, "notes": ["SiH2I2* is taken as it lands from the gas, with no full bond from its Si to the slab. A form with one may be much lower, and may be the one in which it lands on another face.", "Past the top further bonds part, to give SiH* + H* + 2 I*, so the path doesn't end at the equation's products, and any backward rate follows only from detailed balance.", "In RPBE the reactant lies above the free molecule at this structure, so that method's rates here mean little."], "doubts": ["Some of these results are doubtful; see the notes after them."], "notes_on_the_results": {"doubts": ["SiHI2* moves an atom of the slab by 1.23 Å, so it doesn't simply lie on the face as that was cut.", "On PET-MAD the molecule broke as it landed in 20 of 112 tries, so it probably also has a faster way to split than this one."]}, "run_times": ["a search for a fragment's poses with the learned potential PET-MAD (95 atoms): 603 s on 16 vCPUs (AMD EPYC).", "a search for a step's saddles with the learned potential PET-MAD (95 atoms): 3,562 s on 16 vCPUs (Intel Xeon).", "rev-vdW-DF2 search for a saddle and its ends in our DFT code, with the learned potential PET-MAD choosing the steps, 2 runs (95 atoms): 421 to 549 s each on 16 vCPUs (AMD EPYC).", "rev-vdW-DF2 relaxation of a slab in our DFT code (90 atoms): 52 s on 16 vCPUs (Intel Xeon).", "rev-vdW-DF2 single point on a slab in our DFT code, with a search for lower electronic states, 3 runs (90 to 95 atoms): 31 to 292 s each on 16 vCPUs (AMD EPYC, Intel Xeon).", "r²SCAN+rVV10 single point on a slab in our DFT code, with a search for lower electronic states, 2 runs (90 to 95 atoms): 119 to 143 s each on 16 vCPUs (AMD EPYC).", "optB88-vdW single point on a slab in our DFT code, with a search for lower electronic states, 2 runs (90 to 95 atoms): 33 to 168 s each on 16 vCPUs (AMD EPYC, Intel Xeon).", "RPBE single point on a slab in our DFT code, with a search for lower electronic states, 2 runs (90 to 95 atoms): 25 to 44 s each on 16 vCPUs (AMD EPYC).", "searches for saddles and their ends with a learned potential, and not DFT (95 atoms): 33 s on one shared H100.", "rev-vdW-DF2 force constants of an adsorbate by finite differences in our DFT code (95 atoms): 424 s on 16 vCPUs (AMD EPYC)."]}